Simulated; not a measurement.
{"formula": "Ba2RhPtGa", "space_group": "P4/nmm", "property": "orbital make-up of the electronic states", "method": {"name": "r²SCAN, with Löwdin's projections of the states", "program": "our DFT code", "known_error": "In our tests on 61 crystals, our DFT code and VASP agreed within 0.05 eV on a centre and 1 point on a share nine times in ten, but another choice of orbitals often changes a share by 10 to 60% of itself, and typically moves a centre by 0.1 eV, or by 0.3 for an early metal's d and 0.7 for a metal's p."}, "notes": ["Our DFT code projects the states on free atoms' orbitals, made orthogonal by Löwdin's method, and our own script averages over energy, so counts and shares are approximate.", "A shell's centre is the mean energy of the middle 80% of its filled states, over all its element's atoms, and its marks are the means around their 10% and 90% points. Its count includes its share of the bonds, so a formally empty shell has one too.", "Energies are from the Fermi level, and states are counted down to −12 eV, or −17 for Ba 5p, Ga 4s and Ga 4p. A shell may have gaps between its marks, so its centre is a mean and needn't be a level. Weight in a distant band can pull a mark far out, and the centre too.", "Densities of states are of both spins, and are converged to about 5%, except beside narrow peaks and in dips. Those at the Fermi level are averaged over about 0.1 eV, so beside a steep edge they take in its tail.", "The rest of the states lies in shells that aren't named, such as most elements' outer s, or in no orbital, as between the atoms. Most metals' empty p shells aren't projected on, so their neighbours' counts and shares take in part of that weight.", "The empty d shell of Ba is projected on for the shares, and not for the counts.", "The d shell of Ba is wide enough to take in part of the neighbours' states, so its weight at the Fermi level can be too high.", "These states are calculated without spin–orbit coupling, which would split Ba 5p and Pt 5d."], "values": {"filled_shells": {"Ba 5p": {"electrons_per_atom": 6.0, "centre_eV": -13.68, "lower_mark_eV": -13.9, "upper_mark_eV": -13.4}, "Rh 4d": {"electrons_per_atom": 8.5, "centre_eV": -2.28, "lower_mark_eV": -3.9, "upper_mark_eV": -1.2}, "Pt 5d": {"electrons_per_atom": 9.6, "centre_eV": -2.52, "lower_mark_eV": -2.9, "upper_mark_eV": -2.2}, "Ga 4s": {"electrons_per_atom": 1.4, "centre_eV": -6.27, "lower_mark_eV": -7.4, "upper_mark_eV": -2.1}, "Ga 4p": {"electrons_per_atom": 2.4, "centre_eV": -2.18, "lower_mark_eV": -5.5, "upper_mark_eV": -0.3}}, "states_at_the_fermi_level_per_eV_per_atom": 0.49, "mean_states_per_eV_per_atom_in_ranges_from_the_fermi_level": {"−1.5 to 0 eV": 0.43, "−0.3 to 0 eV": 0.41, "0 to 0.3 eV": 0.33, "0 to 1.5 eV": 0.61}, "shares_at_the_fermi_level_percent": {"Ba 5d": 37, "Ga 4p": 20, "Rh 4d": 19, "Ga 4s": 2, "Pt 5d": 2, "the rest": 20}, "states_at_the_fermi_level_per_eV_per_atom_of_its_element": {"Ba 5d": 0.46, "Rh 4d": 0.46, "Pt 5d": 0.051, "Ga 4s": 0.054, "Ga 4p": 0.48}}, "structure": {"origin_choice": 2, "cell": {"a": 4.478, "c": 14.696}, "sites": [["Ba", "2c", 0.25, 0.25, 0.1727], ["Ba", "2c", 0.25, 0.25, 0.6021], ["Rh", "2a", 0.75, 0.25, 0], ["Pt", "2c", 0.25, 0.25, 0.3844], ["Ga", "2c", 0.25, 0.25, 0.9255]], "relaxed_in": "r²SCAN", "starting_structure": "a calculated one from the Alexandria database"}, "ground_state": {"method": "r²SCAN", "program": "our DFT code", "energy_above_hull_meV_per_atom": 36, "magnetic_order": "none"}, "notes_on_the_results": {"notes": ["Within 1.5 eV of the Fermi level the density of states, per eV and atom and averaged over about 0.1 eV, is highest (0.90) at the upper end of that range. Within 1.5 eV of the Fermi level it is lowest (0.24) at +0.25 eV."]}, "run_times": {"this_property": ["Our DFT code, r²SCAN single point with density of states, 2 runs (10 atoms, 192 k-points, 1,125-point k-mesh for the density of states): 20 to 22 s each on 16 vCPUs (AMD EPYC).", "Of these, the runs added for the analysis of the shells (methods run: r²SCAN) used 5.3 vCPU-minutes.", "Of these, the runs added for the analysis of the Fermi level (methods run: r²SCAN) used 5.9 vCPU-minutes.", "A calculation may also rest on runs that weren't added for it."]}}